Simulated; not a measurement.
{"formula": "KSbPo2", "space_group": "C2/c", "property": "electric field gradients and quadrupole couplings", "method": {"name": "r²SCAN+rVV10", "program": "dft", "known_error": "In our tests on 74 crystals, 83 quadrupole couplings of various elements lay typically 10% from the measured ones, and within 25% four times in five, though small ones can be far off."}, "notes": ["The gradients are for atoms at rest. Vzz is the tensor's principal value of largest size. A coupling is the size of eQVzz/h, for the isotope's tabulated quadrupole moment Q (Stone, IAEA, INDC(NDS)-0833, 2021).", "Spin–orbit coupling is left out, which can move the gradients at and beside Sb and Po. In our tests it moved some heavy elements' by next to nothing, and Bi's in Bi₂Se₃ by over half.", "We haven't compared a gradient at Po with measurement, so the known error doesn't cover it.", "The remaining notes are on the crystal's structure and ground state.", "Nearly all the compounds of Po from which the hull is built are copies of like elements' compounds, so a missing competing phase is likelier than usual.", "The ground state's two gaps alone don't show whether spin–orbit coupling has inverted the bands.", "Without spin–orbit coupling, the gap in r²SCAN+rVV10 of a compound of Pb, Bi or Po can be far wider than the real one, as it is in PbTe and Bi₂Te₃.", "With spin–orbit coupling a gap in r²SCAN+rVV10 is usually too narrow, unless the bands are inverted, so it needn't be nearer the real one than the gap without."], "caution": "Some of these results are doubtful; see the notes after them.", "values": {"sites": {"K": {"Vzz_1e21_V_per_m2": 1.7, "asymmetry": 0.41, "isotope": "39K", "quadrupole_coupling_size_MHz": 2.47, "highest_NQR_line_MHz": 1.27}, "Sb": {"Vzz_1e21_V_per_m2": -12.4, "asymmetry": 0.93, "Vzz_axis": "along b", "isotope": "121Sb", "quadrupole_coupling_size_MHz": 163, "highest_NQR_line_MHz": 43.5}, "Po": {"Vzz_1e21_V_per_m2": 107, "asymmetry": 0.9}}}, "structure": {"cell": {"a": 9.066, "b": 10.508, "c": 7.928, "beta": 120.45}, "sites": [["K", "4e", 0, 0.1643, 0.25], ["Sb", "4e", 0, 0.579, 0.25], ["Po", "8f", 0.239, 0.4113, 0.2167]], "relaxed_in": "r²SCAN+rVV10", "starting_structure": "a guess, made by putting other elements into another crystal's structure, with its cell estimated from like compounds, by learned potentials and a fit to DFT's volumes"}, "ground_state": {"method": "r²SCAN+rVV10", "program": "dft", "energy_above_hull_meV_per_atom": 48, "magnetic_order": "none"}, "notes_on_the_results": {"notes": ["By Löwdin's projections, Sb's p orbital along the axis of Vzz holds 1.06 electrons, and the two across it 0.91 each on average. These counts move charge from anions to cations, so they compare only between sites with like neighbours, and to about 0.03 electron. In our tests an imbalance of under 0.2 electron followed the gradient poorly.", "Where the asymmetry is near 1, Vzz's sign and axis say little.", "The remaining notes are on the crystal's structure and ground state.", "Another structure of this formula, one built by analogy with a form of NaSbTe₂, in space group R-3m, lies 21 meV per atom below the crystal."]}, "run_times": {"this_property": ["r²SCAN+rVV10 single point with electric field gradients (8 atoms, 120 k-points): 48 s on 4 vCPUs (Intel Xeon).", "r²SCAN+rVV10 single point (8 atoms, 120 k-points): 59 s on 4 vCPUs (Intel Xeon).", "Together these used 7.1 vCPU-minutes."]}}